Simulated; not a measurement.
{"formula": "Ni4Cu2Al", "space_group": "P2_1/m", "property": "magnetic ground state among collinear orders", "method": {"name": "r²SCAN", "program": "dft", "known_error": "On metals of V to Ni other than oxides and halides in our tests, it told rightly whether a magnet has a net moment or is an antiferromagnet in 82 of 96, made strong magnets' net moments 14% too large on average, and gave moments to 13 of 22 that have no magnetic order. Its competing phases and elements may have used any of our builds. Put on one zero, their energies agreed within 0.13 meV per atom in nine of ten, but about one magnetic run in fifty ended in another state."}, "notes": ["The moments are spins alone, and a site's is that within a sphere whose radius is about 0.4 of its atom's shortest bond.", "A label such as Ni1 counts that element's sites, in the structure's order.", "Plain r²SCAN's moments in the antiferromagnetic metals that we tested were about right where the measured ones are large, but 1 to 2 μB too high where those are about 2 μB or less. Plain r²SCAN also gives moments, small or large, to many metals that have no magnetic order."], "caution": "Some of these results are doubtful; see the notes after them.", "values": {"magnetic_order": "antiferromagnetic", "kind_of_order_is_decided_in_this_method": false, "net_moment_μB_per_formula_unit": 0.0, "site_moments_μB": {"Ni1": [0.24, -0.24], "Ni2": [0.25, -0.25], "Ni3": [0.1, -0.1], "Ni4": [0.37, -0.37]}, "list_of_orders": [{"order": "the ground state's order (spins opposed in all of the Ni2–Ni4 pairs at 3.54 Å and all of the Ni1–Ni1 pairs at 4.41 Å)", "energy_meV_per_magnetic_atom": -1.7}, {"order": "parallel spins", "energy_meV_per_magnetic_atom": 0}, {"order": "no moments", "energy_meV_per_magnetic_atom": 0.3}]}, "structure": {"cell": {"a": 5.488, "b": 3.565, "c": 7.947, "beta": 96.59}, "sites": [["Ni", "2e", 0.0033, 0.25, 0.2537], ["Ni", "2e", 0.2769, 0.25, 0.6775], ["Ni", "2e", 0.5752, 0.25, 0.1103], ["Ni", "2e", 0.8627, 0.25, 0.5348], ["Cu", "2e", 0.1441, 0.25, 0.9608], ["Cu", "2e", 0.4327, 0.25, 0.3972], ["Al", "2e", 0.705, 0.25, 0.8188]], "relaxed_in": "r²SCAN", "starting_structure": "a calculated one from the Alexandria database"}, "ground_state": {"method": "r²SCAN", "program": "dft", "energy_above_hull_meV_per_atom": 75}, "notes_on_the_results": {"notes": ["By their coarse meshes of k-points, the list's energies can be several meV off.", "The magnetic order is undecided, since the lowest states are too close to rank with confidence. One of them has a net moment of 0.7 μB per formula unit, and the values are for another. Spins are parallel out to 2.51 Å, and opposed in all of the Ni2–Ni4 pairs at 3.53 Å and in none of the Ni1–Ni1 pairs at 3.56 Å. DFT often gives a metal weak moments that the real one lacks, so this one's may not be real.", "This is the lowest state found from 41 collinear starts. The list's distances and energies, per magnetic atom, are from rougher runs with fewer k-points, on the structure relaxed from parallel spins. With the two compared states relaxed and with the full k-points, this state lies 0.5 meV per magnetic atom below parallel spins. The list leaves out further states, from +0.8 up. The atoms that count as magnetic here are 3/4 of the Ni."]}}